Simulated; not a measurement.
{"formula": "Sr2NbO4", "space_group": "I4/mmm", "property": "orbital make-up of the electronic states", "method": {"name": "r²SCAN, with Löwdin's projections of the states", "program": "our DFT code", "known_error": "In our tests on 61 crystals, our DFT code and VASP agreed within 0.05 eV on a centre and 1 point on a share nine times in ten, but another choice of orbitals often changes a share by 10 to 60% of itself, and typically moves a centre by 0.1 eV, or by 0.3 for an early metal's d and 0.7 for a metal's p."}, "notes": ["Our DFT code projects the states on free atoms' orbitals, made orthogonal by Löwdin's method, and our own script averages over energy, so counts and shares are approximate.", "A shell's centre is the mean energy of the middle 80% of its filled states, over all its element's atoms, and its marks are the means around their 10% and 90% points. Its count includes its share of the bonds, so a formally empty shell has one too.", "What a shell has below the lowest energy that is counted, as in the 2s bands of N, O and F, is left out, so its count can be short.", "Energies are from the Fermi level, and states are counted down to −12 eV. A shell may have gaps between its marks, so its centre is a mean and needn't be a level. Weight in a distant band can pull a mark far out, and the centre too.", "Densities of states are of both spins, and are converged to about 5%, except beside narrow peaks and in dips. Those at the Fermi level are averaged over about 0.1 eV, so beside a steep edge they take in its tail.", "The rest of the states lies in shells that aren't named, such as most elements' outer s, or in no orbital, as between the atoms. Most metals' empty p shells aren't projected on, so their neighbours' counts and shares take in part of that weight.", "The empty d shell of Sr is projected on for the shares, and not for the counts.", "The d shell of Sr is wide enough to take in part of the neighbours' states, so its weight at the Fermi level can be too high.", "The remaining notes are on the crystal's structure and ground state.", "Without a U, r²SCAN can turn an insulating oxide or halide with moments into a metal.", "r²SCAN can give a metal moments that are too large, or that the real one lacks, and can choose the wrong order."], "values": {"filled_shells": {"Nb 4d": {"electrons_per_atom": 2.9, "centre_eV": -5.51, "lower_mark_eV": -8.3, "upper_mark_eV": -0.2}, "O 2p": {"electrons_per_atom": 5.1, "centre_eV": -5.58, "lower_mark_eV": -7.6, "upper_mark_eV": -4.2}}, "states_at_the_fermi_level_per_eV_per_atom": 0.24, "mean_states_per_eV_per_atom_in_ranges_from_the_fermi_level": {"−1.5 to 0 eV": 0.095, "−0.3 to 0 eV": 0.29, "0 to 0.3 eV": 0.2, "0 to 1.5 eV": 0.35}, "shares_at_the_fermi_level_percent": {"Nb 4d": 73, "O 2p": 16, "Sr 4d": 8, "the rest": 3}, "states_at_the_fermi_level_per_eV_per_atom_of_its_element": {"Sr 4d": 0.064, "Nb 4d": 1.22, "O 2p": 0.068}}, "structure": {"cell": {"a": 4.006, "c": 12.738}, "sites": [["Sr", "4e", 0, 0, 0.3532], ["Nb", "2a", 0, 0, 0], ["O", "4c", 0, 0.5, 0], ["O", "4e", 0, 0, 0.1635]], "relaxed_in": "r²SCAN", "starting_structure": "a calculated one from the Alexandria database"}, "ground_state": {"method": "r²SCAN", "program": "our DFT code", "energy_above_hull_meV_per_atom": 28, "magnetic_order": "antiferromagnetic"}, "notes_on_the_results": {"notes": ["Within 1.5 eV of the Fermi level the density of states, per eV and atom and averaged over about 0.1 eV, is highest (0.46) at +1.25 eV. Within 1.5 eV of the Fermi level it is lowest (0.009) at the lower end of that range."]}, "run_times": {"this_property": ["Our DFT code, r²SCAN single point with density of states, 2 runs (14 atoms, 243 k-points, 1,536-point k-mesh for the density of states, spin-polarised): 20 to 22 s each on 16 vCPUs (AMD EPYC).", "Of these, the runs added for the analysis of the shells (methods run: r²SCAN) used 5.9 vCPU-minutes.", "Of these, the runs added for the analysis of the Fermi level (methods run: r²SCAN) used 5.3 vCPU-minutes.", "A calculation may also rest on runs that weren't added for it."]}}